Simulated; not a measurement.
{"formula": "BaBiO3", "space_group": "Imma", "property": "optical response and colour of a metal", "method": {"name": "r²SCAN", "program": "dft", "known_error": "In our tests on 21 metals, its reflectance near 633 nm missed the measured one by 4 percentage points in the median, but by 19 to 28 in copper, TiN and AuAl₂, and in an earlier test by 38 in VN."}, "notes": ["The spectrum is that of independent particles, without local fields or spin–orbit coupling. The free electrons' damping isn't calculated, but taken as 0.1 eV. The transitions between bands are smeared by 0.1 eV, and their lifetimes, which would smooth peaks and dips, are left out.", "A reflectance is a flat surface's at normal incidence, and the colour is that of its mirror reflection in daylight. They and ε are means over polarisations. The film is free-standing and has that mean ε, and the sunlight is AM1.5G. The sphere is far smaller than the wavelength, and a value for a range is a mean over photon energy. The dip is the lowest clear local minimum from 390 to 750 nm, and its place is only rough.", "The lowest plasmon is taken as the first energy at which ε₁ rises through zero with an ε₂ under 2, or under 5 if that zero is sharp. The strongest peak of energy loss can lie far higher."], "caution": "The crystal's structure or ground state is in some doubt; see the notes after the results.", "values": {"unscreened_plasma_energy_of_free_electrons_eV": 3.71, "least_unscreened_plasma_energy_over_polarisations_eV": 3.45, "polarisation_of_plasmon_and_onset": "along a", "lowest_plasmon_eV": 1.68, "interband_onset_eV": 2.4, "width_of_clear_window_above_plasmon_eV": 0.73, "reflectance_percent": {"450 nm": 15, "550 nm": 10, "633 nm": 4, "650 nm": 3}, "permittivity_at_633_nm": {"ε1": 2.1, "ε2": 0.24}, "dip_in_reflectance": {"wavelength_nm": 680, "reflectance_percent": 1}, "interband_ε2": {"0.5 eV": 0.07, "0.75 eV": 0.03, "1 eV": 0.03, "1.25 eV": 0.04, "1.5 eV": 0.04, "2 eV": 0.08, "3 eV": 2.1, "5 eV": 3.0}, "colour_CIELAB": {"L*": 36, "a*": -9, "b*": -15, "C*": 17}, "sunlight_absorbed_by_an_opaque_piece_percent": 59, "daylight_through_a_10_nm_film_percent": 91, "width_of_hyperbolic_range_eV": 0.06, "absorption_of_a_small_sphere_in_water_um2_per_um3": {"400 to 700 nm": 5.9, "700 to 1350 nm": 33}, "mean_interband_ε2_from_800_to_2500_nm": 0.04}, "structure": {"cell": {"a": 6.153, "b": 8.701, "c": 6.191}, "sites": [["Ba", "4e", 0, 0.25, 0.4948], ["Bi", "4a", 0, 0, 0], ["O", "4e", 0, 0.25, 0.9322], ["O", "8g", 0.25, 0.0359, 0.25]], "relaxed_in": "r²SCAN", "starting_structure": "a calculated one from the Open Quantum Materials Database"}, "ground_state": {"method": "r²SCAN", "program": "dft", "energy_above_hull_meV_per_atom": 13, "magnetic_order": "none"}, "notes_on_the_results": {"notes": ["The free electrons' plasma energy is 3.71 eV (3.9 along a, 3.4 along b and 3.8 along c). The plasmon is given for light polarised along a, where the crystal conducts best. With the transitions between bands, the lowest plasmon lies at 1.68 eV, where that polarisation's ε₁ rises through zero and ε₂, with the free electrons' part, is 0.32. By axis, the lowest plasmons are: 1.68 eV along a, 1.51 eV along b and 1.66 eV along c.", "Up to 8 eV, the mean ε₂ of the transitions between bands has local peaks of 2.1 at 2.9 eV, 3.3 at 4.4 eV and 5.0 at 7.1 eV. For light polarised along a, the ε₂ of the transitions between bands first reaches 1 at 2.40 eV. It stays under 1 from the plasmon up to 2.40 eV, which is a clear window of 0.73 eV.", "At 633 nm, depending on the polarisation, it reflects 2% along a, 6% along b and 3% along c, a contrast of 4 points.", "Between 0.5 and 5 eV, a small sphere of it in water absorbs with its most prominent peak at 1.31 eV, where its cross-section for each volume is 144 μm² per μm³ and ε is −3.6 + 0.66i for the polarisation that absorbs most. The sphere's plasmon needs ε₁ near −3.5 and a small ε₂.", "From 1.56 eV to 1.62 eV the crystal is hyperbolic: ε₁ is negative for one polarisation and positive for another, and in both larger in size than ε₂. The loss matters least at 1.59 eV, where ε is −0.65 + 0.37i along a, 0.61 + 0.36i along b and −0.54 + 0.42i along c. Its lower end is set by the positive ε₁, and just beyond it ε is 0.33 + 0.38i along b. Its upper end is set by the negative ε₁, and just beyond it ε is −0.34 + 0.34i along a.", "The remaining notes are on the crystal's structure and ground state.", "The crystal's relaxation began in space group Pnma with 20 atoms in the primitive cell, and ended within 0.03 Å of the higher symmetry of space group Imma.", "The crystal lies 13 meV per atom above another structure of this formula, a measured one (COD 2100570) in space group C2/m.", "By the formula's charges, its Bi has a partly filled s shell, so in the real crystal those ions may split into two valences and open a gap. In our tests BaBiO₃, SrBiO₃ and BiO₂ were metals with one Bi site, but had gaps in lower forms with two."]}, "run_times": {"this_property": ["r²SCAN single point with independent-particle optics (10 atoms, 7×7×7 k-mesh, 60 empty bands): 16 min on 4 vCPUs (AMD EPYC)."]}}